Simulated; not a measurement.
{"formula": "RbTlGa2F8", "space_group": "I-4", "property": "electric field gradients and quadrupole couplings", "method": {"name": "r²SCAN", "program": "dft", "known_error": "In our tests on 74 crystals, 83 quadrupole couplings of various elements lay typically 10% from the measured ones, and within 25% four times in five, though small ones can be far off."}, "notes": ["The gradients are for atoms at rest. Vzz is the tensor's principal value of largest size. A coupling is the size of eQVzz/h, for the isotope's tabulated quadrupole moment Q (Stone, IAEA, INDC(NDS)-0833, 2021). A site's number counts its element's sites in the structure's order.", "Spin–orbit coupling is left out, which can move the gradients at and beside Tl. In our tests it moved some heavy elements' by next to nothing, and Bi's in Bi₂Se₃ by over half.", "We haven't compared a gradient at Tl with measurement, so the known error doesn't cover it.", "The remaining notes are on the crystal's structure and ground state.", "Without spin–orbit coupling, the gap in r²SCAN of a halide of Tl or Pb is typically about 10% too narrow.", "With spin–orbit coupling a gap in r²SCAN is usually too narrow, so it needn't be nearer the real one than the gap without."], "values": {"sites": {"Rb": {"Vzz_1e21_V_per_m2": -0.147, "asymmetry": 0.0, "isotope": "87Rb", "quadrupole_coupling_size_MHz": 0.475, "highest_NQR_line_MHz": 0.237}, "Tl": {"Vzz_1e21_V_per_m2": -0.22, "asymmetry": 0.0}, "Ga1": {"Vzz_1e21_V_per_m2": 1.54, "asymmetry": 0.0, "Vzz_axis": "along c", "isotope": "69Ga", "quadrupole_coupling_size_MHz": 6.38, "highest_NQR_line_MHz": 3.19}, "Ga2": {"Vzz_1e21_V_per_m2": 1.36, "asymmetry": 0.0, "Vzz_axis": "along c", "isotope": "69Ga", "quadrupole_coupling_size_MHz": 5.62, "highest_NQR_line_MHz": 2.81}, "F1": {"Vzz_1e21_V_per_m2": 11.9, "asymmetry": 0.04}, "F2": {"Vzz_1e21_V_per_m2": 11.8, "asymmetry": 0.06}}}, "structure": {"cell": {"a": 5.837, "c": 12.273}, "sites": [["Rb", "2a", 0, 0, 0], ["Tl", "2c", 0, 0.5, 0.25], ["Ga", "2b", 0, 0, 0.5], ["Ga", "2d", 0, 0.5, 0.75], ["F", "8g", 0.1442, 0.2095, 0.4194], ["F", "8g", 0.145, 0.7078, 0.8312]], "relaxed_in": "r²SCAN", "starting_structure": "a calculated one from the Alexandria database"}, "ground_state": {"method": "r²SCAN", "program": "dft", "energy_above_hull_meV_per_atom": 74, "magnetic_order": "none"}, "notes_on_the_results": {"notes": ["By Löwdin's projections, Ga1's p orbital along the axis of Vzz holds 0.35 electrons, and the two across it 0.35 each on average; Ga2's p orbital along the axis of Vzz holds 0.34 electrons, and the two across it 0.35 each on average. These counts move charge from anions to cations, so they compare only between sites with like neighbours, and to about 0.03 electron. In our tests an imbalance of under 0.2 electron followed the gradient poorly."]}, "run_times": {"this_property": ["r²SCAN single point with electric field gradients (12 atoms, 200 k-points): 18 s on 4 vCPUs (Intel Xeon).", "r²SCAN single point (12 atoms, 200 k-points): 21 s on 4 vCPUs (Intel Xeon).", "Together these used 2.6 vCPU-minutes."]}}